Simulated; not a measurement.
{"material": "amorphous Ta₅₂Ge₂₇Pb₂₁ oxide", "family": "optical oxide films and glasses", "design": {"base": "Ta", "second": "Ge", "second_percent": 27, "third": "Pb", "third_percent": 21, "fourth": null, "fourth_percent": 0}, "nominal_atomic_percent": {"Ge": 8.85, "O": 67.21, "Pb": 6.89, "Ta": 17.05}, "method": "One cell of this glass, which learned potentials quenched from the melt and DFT then relaxed. One cell's values scatter about the glass's. Springs kept the hot anions from pairing. So fast a quench leaves more disorder than a real glass has, and the composition may really crystallise or unmix. VASP then calculated the cells in r²SCAN+rVV10 at one k-point, without spin. A cell counts as relaxed if no force is over 0.15 eV/Å. A learned potential proposes how the ions follow a strain or a field, and directions in which it slides are pinned. That can leave one cell's modulus a fifth too high. The moduli are Voigt's averages, an upper bound. Neighbours are counted within 1.32 times the cation's usual distance to its three nearest anions, and their means are over the cations. The mean bond length averages each kind of bond's median. The formation energy is from the elements' crystals and molecules, whose runs had their own cutoff and k-meshes, with no correction. The electrons' responses are plain r²SCAN's. The spectrum is of independent electrons on a finer mesh, with the empty bands raised by HSE06's shift. Tauc's line is fitted where α is 30,000 to 200,000 per cm, and no gap is given where it ends well below the cells' lowest transitions. The index is at 633 nm, from ε∞ in a finite field, with that spectrum's dispersion.", "check_against_measurements": {"summary": "Against measurements on dense films and bulk glasses of oxides and oxynitrides, this method's mean error, and its root-mean-square error in a change, were: density 1% low and 5% (45 cases); Young's modulus 18% low and 21% (29 cases); index 1% high and 3% (34 cases); dielectric constant κ 3% low and 37% (76 cases); Tauc gap 13% low and 23% (31 cases, and 1 with no value). Over amorphous materials of all sorts, they were 1% high and 2% for 50 bond lengths, and 1% high and 13% for 53 coordination numbers. No formation energy or thermal conductivity was compared.", "properties": {"density": {"bar": "met", "least_change_taken_as_resolved": "12%"}, "Young's modulus": {"bar": "missed, with an error in a change of 21% (23% among films), against a bar of 11% and 64% for predicting no change", "least_change_taken_as_resolved": "26%"}, "refractive index": {"bar": "missed, with an error in a change of 4.1% among films, against a bar of 3.5% and 19% for predicting no change", "least_change_taken_as_resolved": "7%"}, "dielectric constant κ": {"bar": "missed, with an error in a change of 37% (45% among films), against a bar of 15% and 90% for predicting no change", "least_change_taken_as_resolved": "57%"}, "Tauc gap": {"bar": "missed, with an error in a change of 23%, against a bar of 9% and 39% for predicting no change", "least_change_taken_as_resolved": "26%"}, "mean bond length": {"bar": "missed, with an error in a change of 2.7% among films, against a bar of 2% and 22% for predicting no change", "least_change_taken_as_resolved": "4%"}, "mean coordination number": {"bar": "missed, with an error in a change of 13% (15% among films), against a bar of 10% and 69% for predicting no change", "least_change_taken_as_resolved": "17%"}}}, "atoms_in_the_cell": {"Ge": 9, "O": 70, "Pb": 7, "Ta": 18}, "density_g_per_cm3": 6.906, "youngs_modulus_gpa": 53.461, "mean_coordination": 5.235, "mean_bond_length_angstrom": 2.047, "formation_energy_ev_per_atom": -2.487, "static_dielectric_constant": 16.76, "refractive_index": 2.038, "tauc_gap_ev": 4.37, "bulk_modulus_gpa": 44.023, "shear_modulus_gpa": 20.6, "electronic_dielectric_constant": 3.981, "hse06_gap_between_levels_at_gamma_ev": 4.215, "failures": [], "structure_from_the_learned_potential": {"cubic_cell_side_angstrom": 11.696, "positions_angstrom": {"Ge": [[9.576, 8.003, 10.167], [3.144, 0.419, 5.125], [0.287, 10.478, 0.566], [1.541, 4.402, 1.019], [10.02, 8.391, 3.799], [3.169, 2.792, 7.069], [0.532, 1.921, 5.041], [0.406, 1.6, 1.853], [4.667, 8.437, 10.298]], "O": [[10.812, 0.926, 8.924], [11.652, 6.605, 6.697], [10.711, 2.339, 1.087], [6.164, 11.051, 9.683], [7.318, 9.739, 0.968], [9.019, 2.024, 6.767], [1.202, 0.199, 1.15], [2.293, 10.817, 5.817], [3.672, 2.415, 8.741], [4.909, 9.591, 11.576], [4.553, 4.897, 4.224], [7.171, 3.031, 10.447], [11.078, 8.721, 5.117], [5.531, 11.642, 1.745], [11.341, 0.779, 6.01], [5.542, 4.017, 1.692], [1.526, 5.147, 5.301], [5.896, 8.449, 9.067], [9.584, 9.805, 2.879], [11.205, 3.421, 4.958], [6.763, 9.971, 4.032], [3.159, 4.947, 0.961], [1.227, 8.8, 7.78], [0.791, 10.016, 10.665], [3.581, 7.038, 6.606], [9.906, 8.268, 0.169], [1.032, 3.923, 11.077], [8.758, 6.557, 9.553], [4.039, 1.533, 6.179], [4.731, 4.047, 10.586], [10.345, 11.187, 0.516], [6.977, 6.719, 6.461], [4.246, 6.825, 10.797], [6.749, 3.439, 5.468], [8.518, 9.343, 9.716], [2.755, 7.107, 3.798], [8.458, 7.803, 4.376], [6.664, 5.78, 11.249], [8.091, 0.404, 2.751], [11.02, 8.246, 9.206], [5.291, 6.777, 1.725], [6.836, 0.592, 5.429], [9.314, 7.8, 7.299], [1.194, 6.399, 9.385], [8.758, 4.674, 0.576], [6.668, 9.485, 6.779], [3.776, 4.395, 6.763], [0.227, 4.233, 8.132], [1.633, 2.88, 1.894], [4.413, 11.517, 4.068], [11.333, 1.385, 3.424], [3.126, 8.859, 9.526], [5.909, 2.067, 3.359], [1.479, 2.739, 6.5], [10.498, 10.246, 7.296], [9.647, 5.032, 6.546], [8.204, 11.504, 7.867], [0.316, 9.126, 1.666], [6.242, 2.104, 8.16], [2.046, 1.44, 4.195], [10.464, 7.145, 2.675], [5.079, 1.167, 11.169], [9.922, 4.154, 9.858], [7.566, 4.969, 3.343], [5.329, 7.785, 4.522], [10.962, 6.179, 11.172], [1.385, 7.652, 11.609], [0.552, 5.619, 1.726], [7.838, 0.271, 0.062], [7.382, 4.86, 8.482]], "Pb": [[4.198, 2.003, 1.618], [7.922, 6.551, 1.731], [4.106, 8.47, 2.688], [4.929, 5.843, 8.171], [9.598, 1.7, 10.775], [9.541, 2.882, 3.042], [3.412, 9.362, 7.078]], "Ta": [[11.661, 4.752, 6.372], [3.196, 5.95, 5.135], [11.531, 7.288, 1.0], [6.128, 11.118, 0.01], [6.273, 0.061, 3.657], [10.102, 0.396, 7.378], [5.299, 2.479, 9.825], [11.134, 8.468, 7.03], [8.743, 10.81, 1.534], [6.055, 3.985, 3.612], [6.866, 8.378, 5.247], [7.222, 10.026, 8.564], [8.108, 4.682, 10.537], [8.428, 6.082, 7.48], [7.191, 2.023, 6.563], [1.299, 8.318, 9.796], [0.02, 4.961, 9.913], [4.917, 5.522, 0.411]]}}, "structure_relaxed_by_dft": {"cubic_cell_side_angstrom": 11.594, "positions_angstrom": {"Ge": [[9.579, 7.84, 10.091], [3.0, 0.308, 5.066], [0.333, 10.412, 0.585], [1.523, 4.356, 0.989], [9.925, 8.257, 3.777], [3.028, 2.719, 7.044], [0.392, 1.864, 4.805], [0.312, 1.606, 1.725], [4.661, 8.335, 10.245]], "O": [[10.917, 0.779, 8.818], [0.04, 6.47, 6.675], [10.718, 2.438, 0.757], [6.121, 10.951, 9.639], [7.264, 9.616, 0.949], [9.047, 2.054, 6.862], [1.262, 0.23, 1.121], [2.194, 10.475, 5.551], [3.545, 2.416, 8.738], [4.832, 9.476, 11.548], [4.603, 4.905, 4.218], [7.051, 3.019, 10.476], [11.067, 8.548, 5.021], [5.479, 11.522, 1.795], [11.243, 0.701, 5.865], [5.45, 3.99, 1.723], [1.542, 5.065, 5.156], [5.921, 8.356, 9.043], [9.485, 9.661, 2.859], [11.08, 3.415, 4.864], [6.677, 9.836, 4.055], [3.049, 5.101, 1.115], [1.271, 8.741, 7.703], [0.828, 9.907, 10.593], [3.465, 6.957, 6.613], [9.829, 8.309, 0.202], [1.176, 3.91, 10.906], [8.614, 6.49, 9.433], [3.796, 1.315, 6.293], [4.604, 4.018, 10.592], [10.31, 11.165, 0.549], [6.863, 6.575, 6.41], [4.179, 6.726, 10.696], [6.786, 3.427, 5.473], [8.532, 9.231, 9.633], [2.671, 7.057, 3.728], [8.359, 7.661, 4.346], [6.593, 5.751, 11.2], [7.987, 0.329, 2.788], [10.973, 8.2, 9.077], [5.248, 6.804, 1.726], [6.801, 0.613, 5.476], [9.272, 7.639, 7.191], [1.27, 6.335, 9.3], [8.759, 4.852, 0.591], [6.692, 9.381, 6.753], [3.712, 4.292, 6.681], [0.267, 4.128, 8.125], [1.583, 2.873, 1.906], [4.358, 11.44, 4.049], [11.125, 1.372, 3.256], [3.163, 8.811, 9.421], [5.865, 2.056, 3.403], [1.354, 2.752, 6.41], [10.322, 10.077, 7.118], [9.621, 4.921, 6.531], [8.146, 11.477, 7.87], [0.321, 9.054, 1.699], [6.14, 2.107, 8.148], [2.002, 1.419, 4.125], [10.356, 6.998, 2.646], [4.949, 1.119, 11.133], [9.848, 4.094, 9.856], [7.578, 4.956, 3.21], [5.161, 7.719, 4.583], [10.775, 6.318, 10.89], [1.393, 7.535, 11.539], [0.282, 5.424, 1.563], [7.76, 0.288, 0.118], [7.344, 4.701, 8.445]], "Pb": [[4.064, 1.879, 1.791], [7.665, 6.807, 1.641], [4.002, 8.503, 2.703], [4.816, 5.71, 8.134], [9.538, 1.598, 10.535], [9.854, 4.051, 2.455], [3.448, 9.28, 6.948]], "Ta": [[0.046, 4.588, 6.303], [3.188, 5.925, 5.067], [11.401, 7.285, 0.959], [6.05, 11.017, 0.048], [6.254, 0.066, 3.704], [10.073, 0.344, 7.299], [5.17, 2.441, 9.803], [11.098, 8.324, 6.938], [8.683, 10.722, 1.528], [6.093, 3.958, 3.625], [6.773, 8.256, 5.236], [7.214, 9.927, 8.533], [8.011, 4.646, 10.441], [8.356, 5.964, 7.401], [7.216, 2.027, 6.619], [1.346, 8.249, 9.681], [0.061, 4.918, 9.81], [4.832, 5.451, 0.483]]}}, "run_times": ["melt and quench on the learned potential PET-MAD-S 1.6 (with VASP's single points, to correct its pressure), 6 runs (97 to 104 atoms): 6,220 to 12,089 s each on 4 vCPUs (AMD EPYC, Intel Xeon).", "r²SCAN+rVV10 relaxation in VASP, 6 runs (97 to 104 atoms): 1,421 to 7,437 s each on 16 vCPUs (AMD EPYC, Intel Xeon).", "r²SCAN response to a field in VASP, 4 runs (97 to 104 atoms): 2,413 to 4,339 s each on 16 vCPUs (AMD EPYC).", "r²SCAN+rVV10 force constants in VASP, 4 runs (97 to 104 atoms): 1,417 to 1,816 s each on 16 vCPUs (AMD EPYC).", "r²SCAN+rVV10 elastic constants in VASP, 5 runs (97 to 104 atoms): 2,643 to 6,429 s each on 16 vCPUs (AMD EPYC, Intel Xeon).", "HSE06 levels in VASP, 4 runs (97 to 104 atoms): 402 to 882 s each on 16 vCPUs (AMD EPYC).", "r²SCAN optical spectrum in VASP, 4 runs (97 to 104 atoms): 1,239 to 1,542 s each on 16 vCPUs (AMD EPYC).", "r²SCAN response to a field in VASP (again, by damped steps, as the Born charges had missed their sum rule), 3 runs (97 to 104 atoms): 4,356 to 5,672 s each on 16 vCPUs (AMD EPYC, Intel Xeon).", "r²SCAN+rVV10 elastic constants in VASP, with no result: 2,916 s on 16 vCPUs (AMD EPYC)."]}